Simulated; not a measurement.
{"formula": "La4Ni2Cu5", "space_group": "P2/m", "property": "relaxed structure and formation energy", "method": {"name": "r²SCAN", "program": "dft", "known_error": "On alloys and other crystals with few anions or none in our tests, it missed measured formation enthalpies by 0.05 eV per atom and volumes by 1.5% on average. Its competing phases and elements may have used any of our builds. Put on one zero, their energies agreed within 0.13 meV per atom in nine of ten, but about one magnetic run in fifty ended in another state."}, "notes": ["A learned potential took the relaxation's first steps, and DFT finished it. No distortion of lower symmetry was looked for, except any that an order of spins or orbitals brings, so the crystal may be unstable against one.", "The hull is built from a list of measured and predicted phases of these elements, in the same method. Most of those were relaxed by a learned potential and then loosely by DFT, which in a few left the potential's cell as it was.", "In our tests the cohesive energies of 22 transition metals missed by 0.4 eV per atom on average, and a compound carries its elements' errors in proportion.", "The states at the Fermi level are averaged over about 0.1 eV.", "A label such as La1 counts that element's sites, in the structure's order.", "The formation energy is relative to double hcp La, ferromagnetic fcc Ni and fcc Cu.", "Our list of phases has no other structure of this formula, so none was compared."], "values": {"formation_energy_eV_per_atom": -0.148, "energy_above_hull_meV_per_atom": 70, "cohesive_energy_eV_per_atom": 4.19, "band_gap_eV": 0.0, "states_at_fermi_level_per_eV_per_atom": 0.68, "unenhanced_sommerfeld_coefficient_mJ_per_K2_per_mol_of_atoms": 1.61, "density_g_per_cm3": 7.09, "volume_Å3_per_atom": 21.11, "magnetic_order": "none", "dimensions_of_bonding": 3, "is_polar": false, "nearest_neighbours_Å": {"Ni–Ni": 2.37, "Cu–Cu": 2.38, "Ni–Cu": 2.42, "La–Ni": 2.93, "La–Cu": 2.98}, "neighbours": {"La1": "4 Ni (2 at 2.93 and 2 at 3.25 Å), 6 Cu (2 at 3.08, 2 at 3.12 and 2 at 3.15 Å) and 6 La at 3.89 to 4.09 Å [2 more Cu at 3.97 Å]", "La2": "8 Cu at 2.98 to 3.22 Å, 2 Ni at 2.99 Å and 6 La at 3.89 to 4.02 Å", "Ni": "1 Ni at 2.37 Å, 2 Cu at 2.42 and 2.46 Å and 6 La (2 at 2.93, 2 at 2.99 and 2 at 3.25 Å)", "Cu1": "4 Cu (2 at 2.71 and 2 at 3.27 Å, the nearest two 180° apart) and 4 La at 3.06 Å", "Cu2": "2 Cu at 2.38 and 3.27 Å, 1 Ni at 2.42 Å and 6 La (2 at 2.98, 2 at 3.12 and 2 at 3.15 Å)", "Cu3": "1 Ni at 2.46 Å, 2 Cu at 2.61 and 2.71 Å and 6 La (2 at 2.99, 2 at 3.08 and 2 at 3.22 Å)"}, "lowest_mixture_of_other_formulas": [{"formula": "LaCu2", "space_group": "P6/mmm", "share_of_atoms": 0.682, "formation_energy_eV_per_atom": -0.195, "structure_is_from": "the Materials Project"}, {"formula": "LaNi", "space_group": "Cmcm", "share_of_atoms": 0.202, "formation_energy_eV_per_atom": -0.264, "structure_is_from": "the Materials Project"}, {"formula": "La7Ni16", "space_group": "I-42m", "share_of_atoms": 0.116, "formation_energy_eV_per_atom": -0.278, "structure_is_from": "the Materials Project"}], "energy_above_that_mixture_meV_per_atom": 70}, "structure": {"cell": {"a": 7.002, "b": 3.991, "c": 8.316, "beta": 92.61}, "sites": [["La", "2m", 0.248, 0, 0.3657], ["La", "2m", 0.2706, 0, 0.8498], ["Ni", "2n", 0.4451, 0.5, 0.6328], ["Cu", "1b", 0, 0.5, 0], ["Cu", "2n", 0.0995, 0.5, 0.6202], ["Cu", "2n", 0.3704, 0.5, 0.1078]], "relaxed_in": "r²SCAN", "before_relaxation": {"source": "a calculated one from the Alexandria database", "space_group": "P2/m", "cell": {"a": 7.064, "b": 4.04, "c": 8.239, "beta": 91.77}, "sites": [["La", "2m", 0.2514, 0, 0.3723], ["La", "2m", 0.2714, 0, 0.8526], ["Ni", "2n", 0.4377, 0.5, 0.6338], ["Cu", "1b", 0, 0.5, 0], ["Cu", "2n", 0.0878, 0.5, 0.6302], ["Cu", "2n", 0.3702, 0.5, 0.1099]]}}, "notes_on_the_results": {"notes": ["No lower state came from starting with parallel spins."]}, "run_times": {"relaxation_and_ground_state": ["The learned potential PET-OMat, first guess at the structure, which DFT may not use (11 atoms): 9 s on 4 vCPUs (Intel Xeon).", "r²SCAN single point, 2 runs (11 atoms): 15 s (140 k-points, light settings) and 50 s (40 k-points, spin-polarised) on 4 vCPUs.", "r²SCAN single point, 3 runs (11 atoms): from 7 s (140 k-points, spin-polarised, light settings) to 17 s (378 k-points) on 16 vCPUs (AMD EPYC), summing to 36 s.", "r²SCAN relaxation (11 atoms, 168 k-points, 7 steps): 21 s on 16 vCPUs (AMD EPYC).", "r²SCAN single point with band energies (11 atoms, 192 k-points, bands at 276 k-points): 15 s on 16 vCPUs (AMD EPYC).", "Together these used 24 vCPU-minutes."]}}